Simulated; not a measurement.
{"formula": "Am2Br5", "space_group": "P2_1/m", "property": "relaxed structure and formation energy", "method": {"name": "r²SCAN+rVV10", "program": "dft", "known_error": "On compounds of Pa to Cm in our tests, with or without rVV10, it missed over 50 measured formation enthalpies by 0.07 to 0.08 eV per atom and 147 volumes by 2.2% on average."}, "notes": ["DFT took every step of the relaxation. No distortion of lower symmetry was looked for, except any that an order of spins or orbitals brings, so the crystal may be unstable against one.", "The values with spin–orbit coupling rest on a further run, with no atom moved and the spins started along c. All the others leave it out. With Pa to Cm we haven't tested the coupling's effect on the formation energy against measurement, and it can differ much between functionals and between programs.", "The hull is built from a list of measured and predicted phases of these elements, in the same method. Most of those were relaxed by a learned potential and then loosely by DFT, which in a few left the potential's cell as it was.", "In our tests the cohesive energies of Th to Cm missed by up to 1 eV per atom.", "The density takes Am's mass number as 243.", "The states at the Fermi level are averaged over about 0.1 eV.", "A label such as Am1 counts that element's sites, in the structure's order.", "Our list of phases has no other structure of this formula, so none was compared.", "Nearly all the compounds of Am from which the hull is built are copies of like elements' compounds, so a missing competing phase is likelier than usual.", "A partly filled 5f shell has several states in r²SCAN, and a calculation can end in one that is up to 0.1 eV per atom above the lowest, with another gap and another ranking of the magnetic orders. In our tests, r²SCAN's volumes for metals with moments on americium ran from 4 to 15% too large. In our tests against measurement, r²SCAN bound trivalent americium too weakly, by about 0.8 eV for each Am atom, and tetravalent by 0.4. So it can make americium divalent where it really isn't.", "The moments on americium are the spins alone, without the orbital moment. In trivalent americium, the usual kind, the orbital moment cancels the spin, so americium may really have no moment.", "Americium has no stable isotope, so this crystal is radioactive.", "DFT can miss strong correlation in the 5f bands of americium, so the real states at the Fermi level may be quite different.", "Without a U, r²SCAN+rVV10 can turn an insulating oxide or halide with moments into a metal.", "r²SCAN+rVV10 can give a metal moments that are too large, or that the real one lacks, and can choose the wrong order."], "caution": "Some of these results are doubtful; see the notes after them.", "structure": {"cell": {"a": 7.73, "b": 4.243, "c": 13.432, "beta": 91.85}, "sites": [["Am", "2e", 0.065, 0.25, 0.348], ["Am", "2e", 0.5607, 0.25, 0.8468], ["Br", "2e", 0.1497, 0.25, 0.1285], ["Br", "2e", 0.1657, 0.25, 0.7248], ["Br", "2e", 0.4509, 0.25, 0.32], ["Br", "2e", 0.663, 0.25, 0.0672], ["Br", "2e", 0.8024, 0.25, 0.5154]], "relaxed_in": "r²SCAN+rVV10", "before_relaxation": {"source": "a guess, made by putting other elements into another crystal's structure, with its cell estimated from like compounds, by learned potentials and a fit to DFT's volumes", "space_group": "P2_1/m", "cell": {"a": 7.963, "b": 4.218, "c": 13.624, "beta": 90.05}, "sites": [["Am", "2e", 0.065, 0.25, 0.3506], ["Am", "2e", 0.5728, 0.25, 0.8496], ["Br", "2e", 0.1523, 0.25, 0.1301], ["Br", "2e", 0.1523, 0.25, 0.7216], ["Br", "2e", 0.4421, 0.25, 0.3145], ["Br", "2e", 0.6515, 0.25, 0.0695], ["Br", "2e", 0.8073, 0.25, 0.5159]]}}, "values": {"formation_energy_eV_per_atom": -1.994, "energy_above_hull_meV_per_atom": 0, "cohesive_energy_eV_per_atom": 3.8, "band_gap_eV": 0.0, "states_at_fermi_level_per_eV_per_atom": 1.1, "unenhanced_sommerfeld_coefficient_mJ_per_K2_per_mol_of_atoms": 2.6, "density_g_per_cm3": 6.68, "volume_Å3_per_atom": 31.45, "magnetic_order": "ferromagnetic", "kind_of_order_is_decided_in_this_method": false, "net_moment_μB_per_formula_unit": 13.0, "formation_energy_with_spin_orbit_eV_per_atom": -1.987, "band_gap_with_spin_orbit_eV": 0.0, "states_at_fermi_level_with_spin_orbit_per_eV_per_atom": 1.46, "dimensions_of_bonding": 3, "is_polar": false, "nearest_neighbours_Å": {"Am–Br": 2.92}, "neighbours": {"Am1": "7 Br at 2.92 to 3.08 Å", "Am2": "8 Br at 2.99 to 3.42 Å", "Br1 and Br3": "3 Am at 3.02 to 3.09 Å", "Br2": "3 Am (2 at 2.92 and 1 at 3.42 Å, the nearest two 93° apart)", "Br4 and Br5": "3 Am at 2.97 to 3.08 Å"}, "lowest_mixture_of_other_formulas": [{"formula": "Am3Br7", "space_group": "P6_3mc", "share_of_atoms": 0.714, "formation_energy_eV_per_atom": -2.041, "structure_is_by_analogy": true}, {"formula": "AmBr3", "space_group": "Cmcm", "share_of_atoms": 0.286, "formation_energy_eV_per_atom": -1.842, "structure_is_by_analogy": true}], "energy_above_that_mixture_meV_per_atom": -9}, "notes_on_the_results": {"notes": ["Through its 7 Br, Am1 shares edges with 6 Am, and corners with 2 Am. Through its 8 Br, Am2 shares faces with 2 Am, edges with 4 Am, and corners with 2 Am.", "The crystal's strongest bonds, judged by their lengths, formed layers before its relaxation, and now form a three-dimensional network. A bond that joins them, Am–Br, has shortened from 3.77 to 3.42 Å.", "The formation energy is relative to double hcp Am (antiferromagnetic in r²SCAN+rVV10, unlike the real metal) and solid Br₂.", "The relaxed crystal is itself among the listed phases, one built by analogy with a form of Ce₂Br₅.", "The magnetic order is undecided, since the lowest states are too close to rank with confidence.", "Spin–orbit coupling's change in the states at the Fermi level is so large that it may come from a sharp peak in the density of states, and is then unreliable."]}, "run_times": {"relaxation_and_ground_state": ["r²SCAN+rVV10 single point (14 atoms, 24 k-points, spin-polarised): 4.3 min on 4 vCPUs (Intel Xeon).", "r²SCAN+rVV10 single point, 28 runs (spin-polarised): from 35 s (14 atoms, 72 k-points, light settings) to 9.6 min (56 atoms, 24 k-points, light settings) on 16 vCPUs, summing to 60 min.", "r²SCAN+rVV10 relaxation (14 atoms, 84 k-points, spin-polarised, 11 steps): 4.1 min on 16 vCPUs (AMD EPYC).", "r²SCAN+rVV10 single point with band energies, 3 runs (14 atoms, 224 k-points, spin-polarised): from 2.7 min (bands at 179 k-points) to 3.1 min (bands at 10 k-points) on 16 vCPUs (Intel Xeon), summing to 8.8 min.", "r²SCAN+rVV10 single point with density of states (14 atoms, 48 k-points, 384-point k-mesh for the density of states, spin-polarised): 68 s on 16 vCPUs (Intel Xeon).", "r²SCAN+rVV10+SOC single point with density of states (14 atoms, 48 k-points, 384-point k-mesh for the density of states): 5.8 min on 16 vCPUs (AMD EPYC).", "Together these used 22 vCPU-hours."]}}